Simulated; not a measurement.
{"formula": "BaAl2Si2O8", "space_group": "P2_1/c", "property": "lattice thermal conductivity", "of": {"temperature_K": 300}, "method": {"name": "the phonons' Boltzmann equation with three-phonon, four-phonon and isotope scattering, and wave-like tunnelling between branches, on forces from r²SCAN", "program": "The DFT code, phono3py 4.13 and FourPhonon 1.3, with our own scripts for the force constants", "known_error": "In our test of r²SCAN near 300 K on 44 crystals that are bonded in three dimensions, it lay typically 13% above single crystals' measured values and 50% above polycrystals', and one in ten was off by a factor of 2."}, "notes": ["The conductivity is a mean over directions, for the perfect lattice as it is at 0 K, whether or not that survives to this temperature.", "The force constants were fitted to the forces in 70 randomly displaced supercells, with Born charges found by perturbation theory with r²SCAN.", "The strongest bonds set the cubic forces' share, which says little of a loosely held atom.", "The carriers' medians are weighted by the heat that each mode carries, and that of the free path needn't be the product of the other two. These medians follow whichever modes still carry the heat, so more scattering can raise them.", "Branches are counted from the lowest at each wavevector.", "The phonons' mesh has 75 wavevectors, and a listed mode's share of the heat is that of all its equivalent wavevectors together. The modes nearest Γ also stand for the longer waves that the mesh misses, so their shares, and those of the lowest frequencies, depend on the mesh.", "Tunnelling between branches is in the conductivity, and is left out of the shares of the heat and of the medians.", "An element's sites are numbered in the order in which the structure lists them.", "Wavevectors q are in the reciprocal axes of the conventional cell.", "The remaining notes are on the crystal's structure and ground state.", "The gap in r²SCAN is typically 20 to 30% too narrow, by our tests."], "structure": {"cell": {"a": 8.588, "b": 9.606, "c": 9.078, "beta": 90.17}, "sites": [["Ba", "4e", 0.249, 0.0887, 0.1028], ["Al", "4e", 0.0724, 0.6932, 0.0638], ["Al", "4e", 0.4306, 0.0785, 0.7246], ["Si", "4e", 0.0628, 0.0834, 0.7321], ["Si", "4e", 0.4409, 0.6988, 0.0684], ["O", "4e", 0.0039, 0.5727, 0.1945], ["O", "4e", 0.0456, 0.6364, 0.6315], ["O", "4e", 0.0502, 0.1849, 0.5905], ["O", "4e", 0.2408, 0.0885, 0.794], ["O", "4e", 0.265, 0.6646, 0.0199], ["O", "4e", 0.4404, 0.1846, 0.57], ["O", "4e", 0.4558, 0.6407, 0.6278], ["O", "4e", 0.4993, 0.5903, 0.1962]], "relaxed_in": "r²SCAN", "starting_structure": "a measured one from the Crystallography Open Database"}, "values": {"conductivity_W_per_m_K": 3.5, "conductivity_by_axis_W_per_m_K": {"a": 3.7, "b": 3.2, "c": 3.6}, "principal_conductivities_W_per_m_K": [3.2, 3.5, 3.8], "isotopically_pure_conductivity_W_per_m_K": 3.5, "conductivity_in_100_nm_grains_W_per_m_K": 2.5, "conductivity_by_axis_within_one_100_nm_grain_W_per_m_K": {"a": 2.7, "b": 2.4, "c": 2.3}, "frequency_below_which_heat_is_carried_in_100_nm_grains_cm-1": {"50%": 61, "90%": 349}, "percent_of_heat_by_the_lowest_three_branches_in_100_nm_grains": 53, "lattice_thermal_diffusivity_mm2_per_s": 1.9, "isochoric_heat_capacity_MJ_per_m3_K": 1.86, "heat_carriers": {"median_free_path_nm": 41, "median_speed_km_per_s": 2.8, "median_lifetime_ps": 14, "percent_of_heat_capacity_that_carries_half_the_heat": 0.61}, "frequency_below_which_heat_is_carried_cm-1": {"50%": 48, "90%": 271}, "percent_of_heat_by_frequency_cm-1": {"0 to 50": 52, "50 to 100": 23, "100 to 150": 6, "150 to 200": 4, "200 to 250": 3, "250 to 300": 3, "300 to 350": 2, "350 to 400": 1, "400 to 450": 1, "over 450": 4}, "percent_of_heat_by_branch": {"1": 28, "2": 30, "3": 9, "4": 1, "5": 0, "6": 1, "7 to 156": 31}, "modes_that_carry_the_most_heat": [{"branch": 2, "at": "q = (0, 0, 1/5)", "equivalent_wavevectors": 2, "frequency_cm-1": 27, "speed_km_per_s": 3.5, "lifetime_ps": 80, "percent_of_heat": 6.9}, {"branch": 2, "at": "q = (1/5, 0, 0)", "equivalent_wavevectors": 2, "frequency_cm-1": 29, "speed_km_per_s": 3.7, "lifetime_ps": 45, "percent_of_heat": 4.4}, {"branch": 1, "at": "q = (0, 0, 1/5)", "equivalent_wavevectors": 2, "frequency_cm-1": 25, "speed_km_per_s": 3.3, "lifetime_ps": 50, "percent_of_heat": 3.7}, {"branch": 1, "at": "q = (0, 1/3, 0)", "equivalent_wavevectors": 2, "frequency_cm-1": 40, "speed_km_per_s": 3.1, "lifetime_ps": 29, "percent_of_heat": 3.5}, {"branch": 1, "at": "q = (0, 1/3, 1/5)", "equivalent_wavevectors": 4, "frequency_cm-1": 44, "speed_km_per_s": 3.0, "lifetime_ps": 19, "percent_of_heat": 3.1}, {"branch": 3, "at": "q = (1/5, 0, 0)", "equivalent_wavevectors": 2, "frequency_cm-1": 46, "speed_km_per_s": 5.5, "lifetime_ps": 14, "percent_of_heat": 3.1}, {"branch": 2, "at": "q = (0, 1/3, 1/5)", "equivalent_wavevectors": 4, "frequency_cm-1": 48, "speed_km_per_s": 3.2, "lifetime_ps": 16, "percent_of_heat": 2.9}, {"branch": 2, "at": "q = (1/5, 0, 1/5)", "equivalent_wavevectors": 2, "frequency_cm-1": 38, "speed_km_per_s": 3.3, "lifetime_ps": 38, "percent_of_heat": 2.8}], "heat_capacity_weighted_anharmonic_linewidth_percent_of_frequency": 1.4, "cubic_forces_at_classical_thermal_displacements_percent_of_harmonic": 13, "four_phonon_percent_of_heat_carrying_phonons_scattering": 8, "tunnelling_percent_of_conductivity": 13}, "measured": ["Measured on BaAl2Si2O8 (celsian, C2/c): thermal conductivity 3.25 W/(m K) (298 K).", "Measured on BaAl2Si2O8 (celsian, C2/c): thermal conductivity 1.42 W/(m K) (bulk mineral average, from water-saturated powder, needle probe).", "Measured on BaAl2Si2O8 (celsian, C2/c): thermal conductivity 1.42 W/(m K) (bulk average, natural mineral, from water-saturated powder, needle probe)."], "ground_state": {"method": "r²SCAN", "program": "dft", "energy_above_hull_meV_per_atom": 0, "magnetic_order": "none"}, "notes_on_the_results": {"notes": ["The direction of the lowest principal value lies along b.", "The conductivity would be 8% higher without four-phonon scattering, and unchanged in the relaxation-time approximation.", "Our own correction for the longest sound waves, which phono3py's mesh samples poorly, gives 16% of the conductivity.", "The grains' walls are taken to scatter every phonon. The conductivity in grains includes 0.46 W/(m K) of tunnelling, which was calculated again with the walls' scattering added to the modes' widths. The values by axis within one grain include tunnelling.", "Tunnelling isn't calculated again for the mean values without four-phonon scattering and with one isotope of each element, but is held at 0.46 W/(m K).", "By the fitted force constants, the lowest optical mode at Γ is 66 cm⁻¹, moving the atoms mostly along c, with 86% of its kinetic energy on Ba and 11% on O; and the lowest mode of the waves that double the cell, at q = (1/2, 0, 0), is 48 cm⁻¹, moving the atoms mostly along c, with 48% of its kinetic energy on Ba, 32% on O (10% on O2) and 12% on Si (11% on Si1). A mode can be low because its atoms are heavy, so these shares needn't show which atom is held most loosely.", "A separate calculation of its harmonic spectrum, by frozen waves, found no imaginary mode at its own wavevectors."]}, "run_times": {"this_property": ["Drawing of randomly displaced supercells: 9 s on 4 vCPUs (Intel Xeon).", "r²SCAN single point, 74 runs: from 7 s (208 atoms, 1 k-point) to 2.5 min (260 atoms, 4 k-points) on 16 vCPUs, summing to 36 min.", "r²SCAN DFPT permittivity and Born charges with their ground state (52 atoms, 16 k-points, further k-points of its own for the field's response): 56 s on 16 vCPUs (Intel Xeon).", "phono3py and FourPhonon, phonon Boltzmann transport with three-phonon scattering and randomly sampled four-phonon processes, after a fit of force constants to given forces (52 atoms, 75 three-phonon q-points): 22 min on 16 vCPUs (AMD EPYC).", "Together these used 16 vCPU-hours."]}}